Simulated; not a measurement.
{"formula": "CaB3O3(OH)5·4H2O", "space_group": "P2_1/c", "property": "formation and cohesive energy", "units": {"formation energy": "eV per atom", "cohesive energy": "eV per atom"}, "notes": ["These energies are for 0 K, without zero-point motion, and without spin–orbit coupling unless their method names it.", "A method without structure_from relaxed the crystal itself. Its time sums all of its runs on this crystal, with any search of magnetic orders. A method with structure_from starts from that ground state, whose runs its time leaves out, and so does one with relaxed_again_from, which then relaxes the crystal by its own method. Runs on elements and free atoms, which many crystals share, are mostly left out too. Machines differ, so like runs' times can differ severalfold. K-points are counted before symmetry."], "caution": "Some of these results are doubtful; see the notes after them.", "calculated": {"the local density approximation": [{"method": "LDA", "program": "our DFT code", "notes": ["Its PAW files were made for PBE, and in tests two programs' LDA formation energies typically differed by 0.01 eV per atom, and by 0.02 in oxides."], "values": {"formation energy": -1.856}, "vCPU_hours": 2.1, "longest_run": "Our DFT code, LDA relaxation (116 atoms, 12 k-points, 11 steps): 2.1 min on 16 vCPUs (Intel Xeon)"}], "GGAs": [{"method": "BLYP", "program": "our DFT code", "values": {"formation energy": -1.546}, "vCPU_hours": 1.7, "longest_run": "Our DFT code, BLYP relaxation (116 atoms, 40 k-points, 2 steps): 2.0 min on 16 vCPUs (Intel Xeon)"}, {"method": "PBE", "program": "our DFT code", "values": {"formation energy": -1.559}, "vCPU_hours": 2.2, "longest_run": "Our DFT code, PBE single point (116 atoms, 12 k-points, spin-polarised): 3.5 min on 16 vCPUs (Intel Xeon)"}, {"method": "PBEsol", "program": "our DFT code", "values": {"formation energy": -1.648}, "vCPU_hours": 1.5, "longest_run": "Our DFT code, PBEsol single point with band energies (116 atoms, 12 k-points, bands at 55 k-points): 1.7 min on 16 vCPUs (Intel Xeon)"}, {"method": "revPBE", "program": "our DFT code", "caution": "Some of these results are doubtful; see the notes after them.", "values": {"formation energy": -1.441}, "vCPU_hours": 1.4, "longest_run": "Our DFT code, revPBE relaxation (116 atoms, 6 k-points, 8 steps): 56 s on 16 vCPUs (Intel Xeon)"}, {"method": "RPBE", "program": "our DFT code", "caution": "Some of these results are doubtful; see the notes after them.", "values": {"formation energy": -1.439}, "vCPU_hours": 2.5, "longest_run": "Our DFT code, RPBE single point (116 atoms, 12 k-points, spin-polarised): 2.8 min on 16 vCPUs (Intel Xeon)"}], "GGAs with dispersion forces": [{"method": "BEEF-vdW", "program": "VASP 6.6.1", "values": {"formation energy": -1.502}}, {"method": "optB86b-vdW", "program": "VASP 6.6.1", "caution": "Some of these results are doubtful; see the notes after them.", "values": {"formation energy": -1.61}}, {"method": "optB88-vdW", "program": "VASP 6.6.1", "caution": "Some of these results are doubtful; see the notes after them.", "values": {"formation energy": -1.633}}, {"method": "PBE+D3", "program": "our DFT code", "values": {"formation energy": -1.6}, "vCPU_hours": 1.7, "longest_run": "Our DFT code, PBE+D3 relaxation (116 atoms, 48 k-points, 2 steps): 88 s on 16 vCPUs (Intel Xeon)"}, {"method": "rev-vdW-DF2", "program": "VASP 6.6.1", "caution": "Some of these results are doubtful; see the notes after them.", "values": {"formation energy": -1.605}}, {"method": "revPBE+D3", "program": "our DFT code", "values": {"formation energy": -1.515}, "vCPU_hours": 1.7, "longest_run": "Our DFT code, revPBE+D3 single point with band energies (116 atoms, 12 k-points, bands at 20 k-points): 95 s on 16 vCPUs (Intel Xeon)"}, {"method": "rVV10", "program": "VASP 6.6.1", "values": {"formation energy": -1.62}}, {"method": "vdW-DF-cx", "program": "VASP 6.6.1", "caution": "Some of these results are doubtful; see the notes after them.", "values": {"formation energy": -1.586}}, {"method": "vdW-DF2", "program": "VASP 6.6.1", "values": {"formation energy": -1.587}}, {"method": "vdW-DF3-opt2", "program": "VASP 6.6.1", "caution": "Some of these results are doubtful; see the notes after them.", "values": {"formation energy": -1.636}}], "meta-GGAs": [{"method": "LAK", "program": "VASP 6.6.1", "values": {"formation energy": -1.646}}, {"method": "MS2", "program": "VASP 6.6.1", "values": {"formation energy": -1.549}}, {"method": "revTPSS", "program": "VASP 6.6.1", "notes": ["In our tests this functional took one or more elements, which it isn't run on, to energies that seem too low by over 0.1 eV per atom. A compound could do the same."], "values": {"formation energy": -1.446}}, {"method": "r²SCAN", "program": "our DFT code", "values": {"formation energy": -1.636, "cohesive energy": 4.57}, "vCPU_hours": 1.8, "longest_run": "Our DFT code, r²SCAN single point with band energies (116 atoms, 12 k-points, bands at 55 k-points): 1.8 min on 16 vCPUs (Intel Xeon)"}, {"method": "r²SCAN", "program": "VASP 6.6.1", "values": {"formation energy": -1.633, "cohesive energy": 4.55}}, {"method": "r²SCAN+D3", "program": "our DFT code", "values": {"formation energy": -1.657}, "vCPU_hours": 2.6, "longest_run": "Our DFT code, r²SCAN+D3 relaxation (116 atoms, 12 k-points, 10 steps): 2.1 min on 16 vCPUs (Intel Xeon)"}, {"method": "r²SCAN+D4", "program": "our DFT code", "values": {"formation energy": -1.656}, "vCPU_hours": 2.4, "longest_run": "Our DFT code, r²SCAN+D4 single point (116 atoms, 12 k-points, spin-polarised): 77 s on 16 vCPUs (Intel Xeon)"}, {"method": "r²SCAN+rVV10", "program": "our DFT code", "values": {"formation energy": -1.666, "cohesive energy": 4.62}, "vCPU_hours": 2.0, "longest_run": "Our DFT code, r²SCAN+rVV10 single point with band energies (116 atoms, 12 k-points, bands at 55 k-points): 1.8 min on 16 vCPUs (Intel Xeon)"}, {"method": "SCAN", "program": "VASP 6.6.1", "caution": "Some of these results are doubtful; see the notes after them.", "values": {"formation energy": -1.658}}], "hybrid functionals": [{"method": "B3LYP", "program": "our DFT code", "values": {"formation energy": -1.629}, "vCPU_hours": 6.6, "longest_run": "Our DFT code, r²SCAN single point with band energies (116 atoms, 12 k-points, bands at 56 k-points): 3.8 min on 16 vCPUs (Intel Xeon)"}, {"method": "HSE06+D3", "program": "our DFT code", "values": {"formation energy": -1.647}, "vCPU_hours": 4.5, "longest_run": "Our DFT code, HSE06+D3 relaxation (116 atoms, 4 k-points, 8 steps): 1.9 min on 32 vCPUs (Intel Xeon)"}, {"method": "HSEsol", "program": "our DFT code", "values": {"formation energy": -1.685}, "vCPU_hours": 21, "longest_run": "Our DFT code, HSEsol relaxation (116 atoms, 4 k-points, 10 steps): 18 min on 32 vCPUs (Intel Xeon)"}, {"method": "PBE0", "program": "our DFT code", "values": {"formation energy": -1.617}, "vCPU_hours": 7.5, "longest_run": "Our DFT code, r²SCAN single point with band energies (116 atoms, 12 k-points, bands at 56 k-points): 10 min on 16 vCPUs (Intel Xeon)"}, {"method": "r²SCAN0", "program": "our DFT code", "values": {"formation energy": -1.672}, "vCPU_hours": 5.0, "longest_run": "Our DFT code, r²SCAN0 relaxation (116 atoms, 4 k-points, 7 steps): 2.4 min on 32 vCPUs (Intel Xeon)"}, {"method": "r²SCANh", "program": "our DFT code", "values": {"formation energy": -1.651}, "vCPU_hours": 4.9, "longest_run": "Our DFT code, r²SCANh relaxation (116 atoms, 4 k-points, 6 steps): 1.9 min on 32 vCPUs (Intel Xeon)"}]}, "without_a_value": [{"methods": ["AM05 in VASP"], "why": "It ran, and gave no value of this that we count. Its report says: Elemental O couldn't be calculated in AM05, so there is no formation energy."}, {"methods": ["OFR2 in VASP"], "why": "Our set-up doesn't run it."}], "notes_on_the_results": {"notes": ["The starting structure is one from the Crystallography Open Database (Clark, Acta Crystallographica, 1959, doi:10.1107/S0365110X59000457), to which we added H by geometry, with 116 atoms in the primitive cell."], "notes_on_several_methods": [{"methods": ["revPBE", "RPBE", "optB86b-vdW", "optB88-vdW", "rev-vdW-DF2", "vdW-DF-cx", "vdW-DF3-opt2", "SCAN"], "note": "Its relaxation moved far from the starting structure, so its bonding may differ from the real crystal's."}]}}